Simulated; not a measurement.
{"formula": "Mn2RhSe4", "space_group": "Cm", "property": "altermagnetism and spin splitting", "method": {"name": "r²SCAN", "program": "dft", "known_error": "Its classing of a given order agreed with a second analysis for all 137 antiferromagnets in our tests, so it is as sure as the calculated order and structure."}, "notes": ["The remaining notes are on the crystal's structure and ground state.", "Without a U, r²SCAN can turn an insulating sulfide or selenide with moments into a metal, as r²SCAN did GaV₄S₈ in our tests, though most such metals had no gap in HSE06 either.", "r²SCAN can give a metal moments that are too large, or that the real one lacks, and can choose the wrong order."], "caution": "The crystal's structure or ground state is in some doubt; see the notes after the results.", "values": {"is_altermagnet": false, "largest_spin_moment_within_a_sphere_μB": 4.13}, "structure": {"cell": {"a": 13.415, "b": 3.702, "c": 6.446, "beta": 118.46}, "sites": [["Mn", "2a", 0, 0, 0], ["Mn", "2a", 0.2555, 0, 0.2825], ["Rh", "2a", 0.5129, 0, 0.5495], ["Se", "2a", 0.1311, 0, 0.8099], ["Se", "2a", 0.3842, 0, 0.731], ["Se", "2a", 0.6193, 0, 0.3087], ["Se", "2a", 0.894, 0, 0.2593]], "relaxed_in": "r²SCAN", "starting_structure": "a calculated one from the Open Quantum Materials Database"}, "ground_state": {"method": "r²SCAN", "program": "dft", "energy_above_hull_meV_per_atom": 67, "magnetic_order": "antiferromagnetic"}, "notes_on_the_results": {"notes": ["In the calculated order, spins are opposed in all of the Mn1–Mn2 pairs at 3.02 Å and in all of the Mn1–Mn1 pairs at 3.70 Å. An element's sites are numbered as they come in the structure. The real crystal's pattern can be another.", "It isn't an altermagnet, since a translation takes one spin's atoms to the other's, which makes the two spins' bands the same at every k-point. None of the orders that were searched is one.", "The remaining notes are on the crystal's structure and ground state.", "In its magnetic order, a distortion strains the crystal by up to 0.5% and shifts atoms by up to 0.03 Å, which is averaged out in the structure that is given."]}}